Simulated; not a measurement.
{"property": "formation energy and charge levels of a defect in a 2D semiconductor or insulator", "host": "monolayer MoSe₂ (2H)", "formula": "MoSe2", "defect": "Mo on a site of Se beside a vacancy on a site of Se in the same plane of atoms", "symbol": "Mo_Se–v_Se", "series": ["Atoms on a site of Se, beside a vacancy on a site of Se in the same plane of atoms, in monolayer MoSe₂, with what is put in changing", "Monolayers with Mo on the site of an anion beside a vacancy on the site of an anion in the same plane of atoms, with the host changing"], "method": "Plane-wave PAW DFT in our DFT code, on a free-standing monolayer that repeats only in its plane, with no symmetry and no vibrations. r²SCAN+rVV10 made 107 rough relaxations in a cell of 48 sites at one k-point, from different sites, remade bonds, random moves and net spins, and from the lowest neutral shapes among 120 relaxations in the learned potential PET-MAD and in another. r²SCAN+rVV10 relaxed the lowest few at each charge in the main cell of 108 sites at Γ, and HSE06, which has no dispersion here, relaxed the lowest few of those, and each charge's shape at the next. r²SCAN+rVV10 also tried HSE06's lowest. rev-vdW-DF2 relaxed only r²SCAN+rVV10's lowest, or failing that HSE06's. Each of these three functionals has its own lattice, which is held. Forces were brought under 0.025 eV/Å. The charges from −2 to +2 were tried. The screened hybrid is a single point on HSE06's structure. It is r²SCAN with a share of exact exchange that follows the sheet's calculated screening, from 6% at short range to 100% at long range. Spin–orbit coupling is only in the values that name it, which are single points with any moment along the normal. Each listed charge's lowest state in the main cell was tested by our DFT code's search for lower electronic states. A charged cell is corrected to a lone defect by our own form of the dielectric-slab correction (after Komsa and others, Phys. Rev. X 4, 031044), with r²SCAN+rVV10's static polarisabilities and the far atoms' potentials.", "lab_check_and_known_error": "This kind missed its lab check for levels, sites and ionisation energies, and passed it for the type of doping. The levels were measured by tunnelling in Mo and W dichalcogenides on substrates, while these sheets are free, and are themselves uncertain by 0.1 to 0.35 eV. With spin–orbit shifts added, HSE06's one-electron levels missed 21 measured depths by 0.30 eV on average (14% of the gap, against a mark of 10%), mostly by being shallower, and ordered 87% of clearly different pairs rightly. Its charge transition levels missed 12 by 0.29 eV (15%), the screened hybrid's by 0.27 (14%), and both ordered only 55% rightly. HSE06 had the measured type of doping in 24 of 26 cases, and the site, shape or spin in 10 of 14, some of them measured on thicker crystals, and two hosts' ionisation energies missed by 3% on average. Before doubtful measurements were set aside those were 25 of 29, 10 of 15 and, for three hosts, 6%. No formation energy was checked against a measurement. In r²SCAN+rVV10, and mostly in Mo and W dichalcogenides, a cell about twice as large moved formation energies and levels by 0.02 eV on average (under 1% of the mean energy or gap), though a shallow carrier's can move by 0.2. In that functional VASP repeated 49 formation energies to 0.02 eV on average (0.7% of their mean size), and 99 levels to under 0.01 eV (0.3% of the gap). In 59 cases from across this kind, a search with three times the starts found an HSE06 state that was over 0.1 eV lower (4% of a typical gap) at 10 of 195 charges, by up to 0.85 eV, though at none in a Mo or W dichalcogenide.", "definitions": "A defect counts as named while its guests stay near their sites and no other atom leaves its own by most of a bond. Other defects of the same atoms, such as swaps, weren't searched in full. Charge transition levels are thermodynamic, between the lowest shapes and spins found at each charge, and include the weakly screened energy of charging a sheet in vacuum. Of the band gaps, only the screened hybrid's and G₀W₀'s have that energy too, so a level just beyond another method's edge (a negative depth) can be inside a free sheet's gap. The screened hybrid's depths can be a few tenths of an eV too large, as its gap is mostly wider than G₀W₀'s and lacks spin–orbit coupling. A substrate or a dielectric would narrow the gap, and make donors and acceptors shallower. A carrier spreads over the cell if its mean weight on the outer half of the atoms is over 60% of that on all. A charge that is only such a carrier isn't counted, and a method that doesn't hold a charge has no value for its levels. A defect that is positive at mid-gap acts as a donor, and one that is negative as an acceptor, while a neutral one may still be a deep trap. There two charges are given where a level lies within 0.1 eV, and a neutral defect's spread carrier counts as given up. The screening length is 2π times the in-plane polarisability. One-electron levels are Kohn–Sham eigenvalues above that method's valence band, aligned by the far atoms with no charge correction. They're among the ten bands on either side of the last filled one, less those that spread over the cell. Without spin or spin–orbit coupling each holds two electrons. HSE06's solid reservoirs have r²SCAN+rVV10's cells, which are scaled to its own minimum unless they hold layers, chains or molecules. In a limit that is rich in one of the host's elements, the monolayer sets the other's, and no further compound is considered. A method in which the monolayer is unstable against its elements has no such limits. Heights count from the bent sheet, and nearest atoms are in Å from the defect's middle, with z along the normal. Moments are Hirshfeld's. A small v is a vacancy.", "notes": ["Mo_Se–v_Se(0) has another spin within 0.05 eV in HSE06, so its spin is undecided.", "Mo_Se–v_Se(0) has opposed moments in HSE06, which favours them, so it may be a broken-symmetry stand-in for the true spin state. Its largest moment is 0.7 μB there, and 0.0 in r²SCAN+rVV10, where a search found a state only 8 meV lower, probably with moments.", "Mo_Se–v_Se(-1) has opposed moments in HSE06, which favours them, so it may be a broken-symmetry stand-in for the true spin state. Its largest moment is 1.6 μB there, and 1.1 in r²SCAN+rVV10.", "In HSE06 the level to the charge +2 lies well inside the valence band, and isn't listed.", "In HSE06 the level to the charge -2 lies well inside the conduction band, and isn't listed."], "host_values": {"lattice_constants_Å": {"HSE06": [3.281], "r²SCAN+rVV10": [3.304], "rev-vdW-DF2": [3.304]}, "bonds_in_HSE06_Å": {"Mo–Se": [2.51]}, "band_gap_eV": {"HSE06": 1.98, "screened hybrid": 2.44, "r²SCAN+rVV10": 1.57, "rev-vdW-DF2": 1.49, "r²SCAN+rVV10 with spin–orbit coupling": 1.46, "G₀W₀ from r²SCAN, on HSE06's structure": 2.18}, "valence_band_from_the_vacuum_eV": {"HSE06": -5.72, "screened hybrid": -5.99, "r²SCAN+rVV10": -5.58, "rev-vdW-DF2": -5.53, "r²SCAN+rVV10 with spin–orbit coupling": -5.48}, "static_screening_length_in_r²SCAN+rVV10_Å": 49.5, "carriers_trapped_by_the_perfect_sheet": {"about": "In the same cells and methods, the sheet with no defect was searched for a pair of holes or of electrons that traps itself, from joined atoms and broken bonds, and in HSE06 for a single carrier, from a few distortions. A positive depth means that they are lower trapped than in the band, and a negative one that the state is metastable. No barrier to trapping was calculated, and none of this was checked against a measurement.", "states": [{"carriers": "an electron", "structure_in_HSE06": "No bond is made or broken. The largest moment is 0.53 μB, on Mo.", "transition": "(0/-1)", "below_the_conduction_band_eV": {"HSE06": -0.29, "screened hybrid": -0.07}}]}, "formation_energy_eV_per_formula_unit": {"HSE06": -2.31, "r²SCAN+rVV10": -2.05, "rev-vdW-DF2": -1.85}}, "formation_energy_when_neutral_eV": {"from bcc Mo and solid Se (P3_121)": {"HSE06": 7.27, "r²SCAN+rVV10": 7.36, "rev-vdW-DF2": 6.95}, "Mo-rich": {"HSE06": 4.96, "r²SCAN+rVV10": 5.31, "rev-vdW-DF2": 5.1}, "Se-rich": {"HSE06": 9.58, "r²SCAN+rVV10": 9.4, "rev-vdW-DF2": 8.79}}, "energy_to_part_it_into_its_two_neutral_defects_eV": {"HSE06": 0.48, "r²SCAN+rVV10": 0.61, "rev-vdW-DF2": 0.82}, "charge_with_the_Fermi_level_at_mid_gap": {"HSE06": "0", "screened hybrid": "0", "r²SCAN+rVV10": "0", "rev-vdW-DF2": "0"}, "charges_stable_within_the_gap": {"HSE06": [1, 0, -1], "screened hybrid": [1, 0, -1]}, "charge_transition_levels": [{"transition": "(+1/0)", "from_the_vacuum_eV": {"HSE06": -5.36, "screened hybrid": -5.32, "r²SCAN+rVV10": -5.34, "rev-vdW-DF2": -5.39, "r²SCAN+rVV10 with spin–orbit coupling": -5.33}, "above_the_valence_band_eV": {"HSE06": 0.36, "screened hybrid": 0.67, "r²SCAN+rVV10": 0.24, "rev-vdW-DF2": 0.14, "r²SCAN+rVV10 with spin–orbit coupling": 0.15}, "below_the_conduction_band_eV": {"HSE06": 1.61, "screened hybrid": 1.77, "r²SCAN+rVV10": 1.33, "rev-vdW-DF2": 1.35, "r²SCAN+rVV10 with spin–orbit coupling": 1.31}}, {"transition": "(0/-1)", "from_the_vacuum_eV": {"HSE06": -4.33, "screened hybrid": -4.32, "r²SCAN+rVV10": -4.35, "rev-vdW-DF2": -4.29, "r²SCAN+rVV10 with spin–orbit coupling": -4.34}, "above_the_valence_band_eV": {"HSE06": 1.39, "screened hybrid": 1.67, "r²SCAN+rVV10": 1.23, "rev-vdW-DF2": 1.24, "r²SCAN+rVV10 with spin–orbit coupling": 1.14}, "below_the_conduction_band_eV": {"HSE06": 0.58, "screened hybrid": 0.77, "r²SCAN+rVV10": 0.34, "rev-vdW-DF2": 0.25, "r²SCAN+rVV10 with spin–orbit coupling": 0.32}}], "agreement_of_the_methods": "HSE06, r²SCAN+rVV10 and rev-vdW-DF2 agree on the sign of the formation energy from the elements, and span 0.41 eV, or 6% of the largest. HSE06, screened hybrid, r²SCAN+rVV10 and rev-vdW-DF2 agree on its charge at mid-gap. From the vacuum, the 4 functionals' (+1/0) levels span 0.07 eV, or 4% of HSE06's gap. From the vacuum, the 4 functionals' (0/-1) levels span 0.06 eV, or 3% of HSE06's gap.", "states": [{"charge": 1, "method": "HSE06", "net_spin_μB": 1, "structure": "One Mo lies 0.45 Å sideways from a site of Se, with 3 Mo at 2.41, 2.55 and 2.73 Å and 2 Se at 2.64 and 2.76 Å. A site of Se is empty, and around it Mo–Mo is 3.07, 3.09 and 3.29 Å, against 3.28 Å in the perfect sheet. The two sites are 3.28 Å apart, in one plane of atoms. The sheet bends by 0.2 Å across the cell.", "largest_moments_μB": ["Mo 0.52", "Mo 0.50", "Mo -0.21", "Mo 0.10"], "Bader_charges_e": ["Mo +0.50"], "one_electron_levels_in_the_gap_eV": {"HSE06": ["0.16: up, filled, 75% on Mo, 25% on Se", "1.18: up, empty, 79% on Mo, 21% on Se", "1.43: up, empty, 75% on Mo, 25% on Se", "1.55: up, empty, 75% on Mo, 25% on Se", "1.78: up, empty, 78% on Mo, 22% on Se", "1.09: down, empty, 75% on Mo, 25% on Se", "1.40: down, empty, 77% on Mo, 23% on Se", "1.62: down, empty, 73% on Mo, 27% on Se", "1.76: down, empty, 77% on Mo, 23% on Se"], "r²SCAN+rVV10 with spin–orbit coupling": ["0.12: filled", "0.58: empty", "0.65: empty", "0.83: empty", "0.95: empty", "1.03: empty", "1.09: empty", "1.18: empty", "1.24: empty", "1.38: empty", "1.45: empty"]}, "charge_correction_eV": 0.75, "nearest_atoms": ["Mo 0.71 -1.22 1.47", "Mo -0.60 -0.64 -0.46", "Mo 0.95 -3.36 -0.21", "Mo 2.46 -0.71 -0.32", "Mo 0.79 2.09 -0.23", "Se 2.14 0.99 1.57", "Mo -2.29 2.17 -0.25", "Se -2.04 -1.46 1.48", "Se -0.62 -4.29 1.56", "Se 4.03 -1.63 1.47", "Se 0.84 3.92 1.51", "Se -3.83 1.25 1.51", "Se 2.54 -4.36 1.51", "Se -2.31 3.97 1.51", "Se 0.95 -1.66 -2.09", "Se -0.74 1.30 -2.01"], "next_states_found": [{"higher_by_eV": {"HSE06": 0.24}, "net_spin_μB": 1, "structure": "One Se lies 0.24 Å beyond the sheet's outer plane of atoms, in a hollow, with 4 Mo at 2.55 (×3) and 2.86 Å. One Mo lies 0.70 Å sideways from a site of Se, with 4 Mo at 2.48, 2.51, 2.86 and 3.40 Å and 3 Se at 2.51, 2.54 and 2.67 Å. A site of Se is empty, and around it Mo–Mo is 3.20, 3.41 and 3.44 Å, against 3.28 Å in the perfect sheet. A site of Se is empty, and around it Mo–Mo is 2.85, 3.01 and 3.06 Å, against 3.28 Å in the perfect sheet. Of the host's atoms, these have drawn together: Mo–Mo from 3.28 to 2.85 Å. The sheet bends by 0.1 Å across the cell."}]}, {"charge": 0, "method": "HSE06", "net_spin_μB": 0, "structure": "One Mo lies 0.65 Å sideways from a site of Se, with 4 Mo at 2.33, 2.51, 2.85 and 3.58 Å and 2 Se at 2.58 and 2.78 Å. A site of Se is empty, and around it Mo–Mo is 3.10, 3.19 and 3.35 Å, against 3.28 Å in the perfect sheet. The two sites are 3.28 Å apart, in one plane of atoms. The sheet bends by 0.2 Å across the cell.", "largest_moments_μB": ["Mo 0.69", "Mo -0.66", "Mo 0.18", "Mo -0.12", "Mo -0.09", "Mo 0.08"], "Bader_charges_e": ["Mo +0.41"], "one_electron_levels_in_the_gap_eV": {"HSE06": ["0.31: up, filled, 74% on Mo, 26% on Se", "1.51: up, empty, 72% on Mo, 28% on Se", "1.56: up, empty, 78% on Mo, 22% on Se", "1.83: up, empty, 79% on Mo, 21% on Se", "0.08: down, filled, 75% on Mo, 25% on Se", "0.30: down, filled, 72% on Mo, 28% on Se", "1.71 (×2): down, empty, 75% on Mo, 25% on Se", "1.80: down, empty, 77% on Mo, 23% on Se"], "r²SCAN+rVV10 with spin–orbit coupling": ["0.35 (×2): filled", "0.98 (×2): empty", "1.14 (×2): empty", "1.30 (×2): empty"]}, "nearest_atoms": ["Mo 0.70 -1.12 1.42", "Mo -0.60 -0.79 -0.49", "Mo 2.50 -0.85 -0.30", "Mo 0.93 -3.47 -0.18", "Mo 0.80 2.06 -0.21", "Se 2.23 0.95 1.55", "Mo -2.30 2.09 -0.24", "Se -2.03 -1.61 1.44", "Se -3.82 1.14 1.51", "Se -0.64 -4.43 1.54", "Se 0.84 3.86 1.55", "Se 4.08 -1.73 1.48", "Se 2.53 -4.45 1.53", "Se -2.30 3.88 1.53", "Se 0.99 -1.80 -2.08", "Se -0.72 1.21 -1.97"], "next_states_found": [{"higher_by_eV": {"HSE06": 0.04}, "net_spin_μB": 2, "structure": "One Mo lies 0.08 Å outwards and 0.53 Å sideways from a site of Se, with 3 Mo at 2.44, 2.59 and 2.85 Å and 2 Se at 2.65 and 2.76 Å. A site of Se is empty, and around it Mo–Mo is 3.07, 3.10 and 3.24 Å, against 3.28 Å in the perfect sheet. The two sites are 3.28 Å apart, in one plane of atoms. The sheet bends by 0.2 Å across the cell. Its moments are opposed (a broken-symmetry state), so this isn't a true gap between multiplets."}]}, {"charge": -1, "method": "HSE06", "net_spin_μB": 1, "structure": "One Mo lies 0.60 Å sideways from a site of Se, with 4 Mo at 2.39, 2.57, 2.91 and 3.65 Å and 2 Se at 2.63 and 2.74 Å. A site of Se is empty, and around it Mo–Mo is 3.07, 3.12 and 3.33 Å, against 3.28 Å in the perfect sheet. The two sites are 3.28 Å apart, in one plane of atoms. The sheet bends by 0.2 Å across the cell.", "largest_moments_μB": ["Mo 1.57", "Mo -0.65", "Mo 0.57", "Mo -0.56", "Mo -0.24", "Mo 0.15", "Mo 0.12"], "Bader_charges_e": ["Mo +0.43"], "one_electron_levels_in_the_gap_eV": {"HSE06": ["0.10: up, filled, 77% on Mo, 23% on Se", "0.40: up, filled, 76% on Mo, 24% on Se", "0.71: up, filled, 79% on Mo, 21% on Se", "1.73: up, empty, 73% on Mo, 27% on Se", "0.22: down, filled, 74% on Mo, 26% on Se", "0.56: down, filled, 72% on Mo, 28% on Se", "1.93: down, empty, 76% on Mo, 24% on Se"], "r²SCAN+rVV10 with spin–orbit coupling": ["0.11: filled", "0.16: filled", "0.50: filled", "0.62: filled", "0.71: filled", "1.28: empty", "1.37: empty", "1.45: empty"]}, "charge_correction_eV": 0.68, "nearest_atoms": ["Mo 0.70 -1.15 1.50", "Mo -0.58 -0.72 -0.47", "Mo 2.49 -0.77 -0.30", "Mo 0.80 2.07 -0.23", "Mo 0.94 -3.50 -0.19", "Se 2.22 0.99 1.54", "Mo -2.27 2.14 -0.26", "Se -2.01 -1.58 1.45", "Se -3.79 1.17 1.51", "Se 4.05 -1.70 1.48", "Se 0.84 3.88 1.53", "Se -0.62 -4.42 1.54", "Se 2.52 -4.43 1.53", "Se -2.28 3.91 1.52", "Se 0.99 -1.76 -2.05", "Se -0.72 1.23 -2.01"], "next_states_found": [{"higher_by_eV": {"HSE06": 0.07}, "net_spin_μB": 3, "structure": "One Mo lies 0.05 Å outwards and 0.61 Å sideways from a site of Se, with 4 Mo at 2.41, 2.57, 2.91 and 3.66 Å and 2 Se at 2.65 and 2.78 Å. A site of Se is empty, and around it Mo–Mo is 3.16, 3.25 and 3.28 Å, against 3.28 Å in the perfect sheet. The two sites are 3.28 Å apart, in one plane of atoms. The sheet bends by 0.2 Å across the cell. Its moments are opposed (a broken-symmetry state), so this isn't a true gap between multiplets."}]}], "lowest_neutral_shapes_of_the_search": [{"method": "r²SCAN+rVV10, roughly, in the small cell", "above_the_lowest_eV": 0.0, "net_spin_μB": 0, "structure": "One Mo lies 0.64 Å sideways from a site of Se, with 4 Mo at 2.34, 2.51, 2.86 and 3.62 Å and 2 Se at 2.59 and 2.80 Å. A site of Se is empty, and around it Mo–Mo is 3.01, 3.20 and 3.37 Å, against 3.30 Å in the perfect sheet. The two sites are 3.31 Å apart, in one plane of atoms."}, {"method": "r²SCAN+rVV10, roughly, in the small cell", "above_the_lowest_eV": 0.16, "net_spin_μB": 2, "structure": "One Se lies 0.28 Å beyond the sheet's outer plane of atoms, in a hollow, with 4 Mo at 2.54, 2.56, 2.59 and 2.75 Å. One Mo lies 0.08 Å inwards and 0.76 Å sideways from a site of Se, with 4 Mo at 2.49 (×2), 2.90 and 3.39 Å and 3 Se at 2.51, 2.54 and 2.68 Å. A site of Se is empty, and around it Mo–Mo is 3.14, 3.42 and 3.48 Å, against 3.30 Å in the perfect sheet. A site of Se is empty, and around it Mo–Mo is 2.81, 3.04 and 3.21 Å, against 3.30 Å in the perfect sheet. Of the host's atoms, these have drawn together: Mo–Mo from 3.30 to 2.81 Å."}, {"method": "r²SCAN+rVV10, roughly, in the small cell", "above_the_lowest_eV": 0.26, "net_spin_μB": 2, "structure": "One Se lies 0.37 Å outwards and 1.22 Å sideways from a site of Se, with 3 Mo at 2.50 and 2.58 (×2) Å. From it, that site's other neighbours are 1 Mo at 3.74 Å. One Mo lies 0.07 Å outwards and 0.55 Å sideways from a site of Se, with 3 Mo at 2.45, 2.65 and 2.75 Å and 3 Se at 2.50, 2.60 and 2.89 Å. A site of Se is empty, and around it Mo–Mo is 3.02, 3.06 and 3.25 Å, against 3.30 Å in the perfect sheet."}, {"method": "r²SCAN+rVV10, roughly, in the small cell", "above_the_lowest_eV": 0.59, "net_spin_μB": 0, "structure": "One Mo lies 0.55 Å inwards and 0.63 Å sideways from a site of Se, with 4 Mo at 2.39, 2.51, 2.73 and 3.36 Å and 3 Se at 2.55, 2.68 and 3.09 Å. A site of Se is empty, and around it Mo–Mo is 2.81, 3.23 and 3.34 Å, against 3.30 Å in the perfect sheet. The two sites are 3.30 Å apart, in one plane of atoms. Of the host's atoms, these have drawn together: Mo–Mo from 3.30 to 2.81 Å and Mo–Mo from 3.30 to 2.94 Å."}], "run_times": ["r²SCAN+rVV10 single point in our DFT code (48 atoms): 16 s on 4 vCPUs (AMD EPYC).", "r²SCAN+rVV10 rough relaxations of the search, up to eight in turn, in our DFT code, 22 runs (47 atoms): 83 to 2,790 s each on 4 vCPUs (AMD EPYC, Intel Xeon).", "relaxations with a learned potential, and not DFT (47 atoms): 6 s on one shared H100.", "relaxations with the learned potential PET-MAD, and not DFT (47 atoms): 85 s on 16 vCPUs (Intel Xeon).", "r²SCAN+rVV10 single point in our DFT code, 7 runs (107 to 108 atoms): 33 to 318 s each on 16 vCPUs (AMD EPYC, Intel Xeon).", "r²SCAN+rVV10 relaxation in our DFT code, 20 runs (107 atoms): 82 to 1,088 s each on 16 vCPUs (AMD EPYC, AMD EPYC 9755, Intel Xeon).", "HSE06 single point in our DFT code (108 atoms): 18 s on one H200.", "HSE06 relaxation in our DFT code, 16 runs (107 atoms): 212 to 4,085 s each on 16 vCPUs (AMD EPYC, AMD EPYC 9755, Intel Xeon, Intel Xeon 6975P-C).", "HSE06 relaxation in our DFT code, 4 runs (107 atoms): 18 to 20 s each on one H200.", "HSE06 relaxation in our DFT code (107 atoms): 31 s on one H100.", "HSE06 search for a lower electronic state in our DFT code, 6 runs (107 atoms): 1,341 to 3,541 s each on 32 vCPUs (AMD EPYC 9755, Intel Xeon).", "r²SCAN+rVV10 search for a lower electronic state in our DFT code, 6 runs (107 atoms): 240 to 1,021 s each on 16 vCPUs (AMD EPYC, Intel Xeon).", "screened hybrid single point in our DFT code (108 atoms): 23 s on one H200.", "screened hybrid single point with a search for a lower electronic state in our DFT code, 5 runs (107 atoms): 1,534 to 7,441 s each on 32 vCPUs (AMD EPYC 9755, Intel Xeon).", "rev-vdW-DF2 single point in our DFT code (108 atoms): 30 s on 16 vCPUs (AMD EPYC).", "rev-vdW-DF2 relaxation with a search for a lower electronic state in our DFT code, 5 runs (107 atoms): 50 to 307 s each on 16 vCPUs (AMD EPYC, Intel Xeon).", "r²SCAN+rVV10 spin–orbit single point in our DFT code (108 atoms): 14 s on one H200.", "r²SCAN+rVV10 spin–orbit single point with a search for a lower electronic state in our DFT code, 5 runs (107 atoms): 230 to 1,314 s each on 32 vCPUs (AMD EPYC, Intel Xeon)."]}